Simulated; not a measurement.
{"formula": "Ag2MnSbS4", "space_group": "Pmn2_1", "property": "relaxed structure and formation energy", "method": {"name": "r²SCAN", "program": "dft", "known_error": "On magnetic metals in our tests, it missed measured formation enthalpies by 0.08 eV per atom and volumes by 2% on average. Its competing phases and elements may have used any of our builds. Put on one zero, their energies agreed within 0.13 meV per atom in nine of ten, but about one magnetic run in fifty ended in another state."}, "notes": ["A learned potential took the relaxation's first steps, and DFT finished it. No distortion of lower symmetry was looked for, except any that an order of spins or orbitals brings, so the crystal may be unstable against one.", "The values with spin–orbit coupling rest on a further run, with no atom moved and the spins started along c. All the others leave it out.", "The hull is built from a list of measured and predicted phases of these elements, in the same method. Most of those were relaxed by a learned potential and then loosely by DFT, which in a few left the potential's cell as it was.", "In our tests the cohesive energies of 22 transition metals missed by 0.4 eV per atom on average, and a compound carries its elements' errors in proportion.", "A label such as S1 counts that element's sites, in the structure's order.", "Our list of phases has no other structure of this formula, so none was compared.", "r²SCAN can give a metal moments that are too large, or that the real one lacks, and can choose the wrong order."], "caution": "Some of these results are doubtful; see the notes after them.", "structure": {"cell": {"a": 8.427, "b": 6.883, "c": 6.562}, "sites": [["Ag", "4b", 0.248, 0.1822, 0], ["Mn", "2a", 0, 0.3381, 0.4958], ["Sb", "2a", 0, 0.6991, 0.0091], ["S", "2a", 0, 0.3619, 0.1301], ["S", "2a", 0, 0.6568, 0.636], ["S", "4b", 0.2224, 0.1718, 0.614]], "relaxed_in": "r²SCAN", "before_relaxation": {"source": "a calculated one from the Alexandria database", "space_group": "Pmn2_1", "cell": {"a": 8.587, "b": 6.782, "c": 6.532}, "sites": [["Ag", "4b", 0.2486, 0.1821, 0], ["Mn", "2a", 0, 0.3452, 0.4985], ["Sb", "2a", 0, 0.7096, 0.0219], ["S", "2a", 0, 0.3583, 0.1373], ["S", "2a", 0, 0.66, 0.6396], ["S", "4b", 0.211, 0.179, 0.6133]]}}, "values": {"formation_energy_eV_per_atom": -0.365, "energy_above_hull_meV_per_atom": 83, "cohesive_energy_eV_per_atom": 3.28, "band_gap_eV": 0.0, "states_at_fermi_level_per_eV_per_atom": 0.07, "unenhanced_sommerfeld_coefficient_mJ_per_K2_per_mol_of_atoms": 0.16, "density_g_per_cm3": 4.54, "volume_Å3_per_atom": 23.79, "magnetic_order": "ferromagnetic", "kind_of_order_is_decided_in_this_method": true, "net_moment_μB_per_formula_unit": 4.0, "formation_energy_with_spin_orbit_eV_per_atom": -0.361, "band_gap_with_spin_orbit_eV": 0.0, "states_at_fermi_level_with_spin_orbit_per_eV_per_atom": 0.07, "dimensions_of_bonding": 3, "is_polar": true, "nearest_neighbours_Å": {"Mn–S": 2.33, "Sb–S": 2.45, "Ag–S": 2.54}, "neighbours": {"Ag": "4 S (1 at 2.54, 2 at 2.56 and 1 at 2.57 Å) [AgS₄ tetrahedron, angles 103 to 116°]", "Mn": "4 S (2 at 2.33, 1 at 2.38 and 1 at 2.41 Å) [MnS₄ tetrahedron]", "Sb": "4 S (1 at 2.45, 1 at 2.47 and 2 at 2.60 Å) [SbS₄, with angles of 102, 104, 108 and 129°]", "S1": "1 Mn at 2.41 Å, 1 Sb at 2.45 Å and 2 Ag at 2.57 Å", "S2": "1 Mn at 2.38 Å, 1 Sb at 2.47 Å and 2 Ag at 2.56 Å", "S3": "1 Mn at 2.33 Å, 2 Ag at 2.54 and 2.56 Å and 1 Sb at 2.60 Å"}, "shortest_distances_of_other_pairs_Å": {"Ag–Mn": 3.93, "Ag–Sb": 3.93}, "lowest_mixture_of_other_formulas": [{"formula": "AgSbS2", "space_group": "C2/c", "share_of_atoms": 0.333, "formation_energy_eV_per_atom": -0.264, "structure_is_from": "the Materials Project"}, {"formula": "AgMn2S4", "space_group": "Fd-3m", "share_of_atoms": 0.292, "formation_energy_eV_per_atom": -0.697, "structure_is_by_analogy": true}, {"formula": "Ag3SbS3", "space_group": "P2_1/c", "share_of_atoms": 0.292, "formation_energy_eV_per_atom": -0.218, "structure_is_from": "the Materials Project"}, {"formula": "MnS", "space_group": "F-43m", "share_of_atoms": 0.083, "formation_energy_eV_per_atom": -1.12, "structure_is_from": "the Materials Project"}], "energy_above_that_mixture_meV_per_atom": 83}, "notes_on_the_results": {"notes": ["The states at the Fermi level are averaged over about 0.1 eV. Its bands overlap so little that this average may be what gives it most of them, so they and the Sommerfeld coefficient are only rough.", "Through its 4 S, Ag shares corners with 4 Ag (Ag–S–Ag 108 to 112°), 4 Mn and 4 Sb. Through its 4 S, Mn shares corners with 8 Ag and 4 Sb. Through its 4 S, Sb shares corners with 8 Ag and 4 Mn.", "The formation energy is relative to fcc Ag, antiferromagnetic δ-Mn (lower in r²SCAN than its usual form), rhombohedral Sb and orthorhombic S₈.", "The MnS in the mixture lies 45 meV per atom below its usual form, which is in space group Fm-3m (COD 9008675).", "It has no gap, as the valence and conduction bands overlap, by at least 0.03 eV.", "With spin–orbit coupling it has no gap, as the valence and conduction bands, of both spins together, overlap by at least 0.03 eV. Without it there is none, as they overlap by at least 0.03 eV. The two overlaps come from different k-points, so a change in them needn't all be the coupling's.", "Its bands, in r²SCAN, touch or overlap only slightly, and that functional can close a real gap."]}, "run_times": {"relaxation_and_ground_state": ["The learned potential PET-OMat, first guess at the structure, which DFT may not use (16 atoms): 11 s on 4 vCPUs (AMD EPYC).", "r²SCAN single point (16 atoms, 36 k-points, spin-polarised): 27 s on 4 vCPUs (AMD EPYC).", "r²SCAN single point, 15 runs (spin-polarised): from 16 s (16 atoms, 128 k-points, light settings) to 2.2 min (64 atoms, 30 k-points) on 16 vCPUs (AMD EPYC), summing to 12 min.", "r²SCAN relaxation, 2 runs (spin-polarised): 52 s (16 atoms, 96 k-points, 8 steps) and 3.5 min (64 atoms, 18 k-points, 7 steps) on 16 vCPUs (AMD EPYC).", "r²SCAN single point with band energies, 3 runs (16 atoms, 240 k-points, spin-polarised): from 35 s (bands at 22 k-points) to 84 s (bands at 138 k-points) on 16 vCPUs (AMD EPYC), summing to 2.7 min.", "r²SCAN single point with density of states (16 atoms, 54 k-points, 432-point k-mesh for the density of states, spin-polarised): 71 s on 16 vCPUs (AMD EPYC).", "r²SCAN+SOC single point with density of states (16 atoms, 54 k-points, 432-point k-mesh for the density of states): 7.8 min on 16 vCPUs (AMD EPYC).", "r²SCAN+SOC single point with band energies (16 atoms, 54 k-points, bands at 20 k-points): 39 s on 16 vCPUs (AMD EPYC).", "Together these used 7.7 vCPU-hours."]}}